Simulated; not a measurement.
{"formula": "Tl3CaIn3I8", "space_group": "R-3m", "property": "Bader charges", "method": {"name": "r²SCAN+rVV10, with Bader's analysis of the density", "program": "our DFT code", "known_error": "In our tests on over 100 crystals, our DFT code's and VASP's mean charges of an element differed by 0.01 e in the median, and by about 0.3 e at most, in perchlorates, where our DFT code's match a calculation with all the electrons."}, "notes": ["Sites are numbered by element in the order of the structure's list, and are given only where an element's atoms differ by 0.05 e or more.", "A Bader charge is not an oxidation state: in a salt it's usually smaller, and in an alloy it also counts how the atoms share the space.", "Our own script averages the atoms' charges, and gives any maximum of the density on a bond between two like atoms of a non-metal or metalloid to those atoms.", "The values leave out spin–orbit coupling.", "The remaining notes are on the crystal's structure and ground state.", "Without spin–orbit coupling, the gap in r²SCAN+rVV10 of a halide of Tl or Pb is typically about 10% too narrow.", "With spin–orbit coupling a gap in r²SCAN+rVV10 is usually too narrow, so it needn't be nearer the real one than the gap without."], "structure": {"cell": {"a": 9.729, "c": 23.892}, "sites": [["Tl", "9d", 0.5, 0, 0.5], ["Ca", "3a", 0, 0, 0], ["In", "9e", 0.5, 0, 0], ["I", "6c", 0, 0, 0.251], ["I", "18h", 0.1536, 0.8464, 0.0758]], "relaxed_in": "r²SCAN+rVV10", "starting_structure": "a calculated one from the Alexandria database"}, "values": {"mean_charges_e": {"Tl": 0.58, "Ca": 1.52, "In": 0.64, "I": -0.65}, "charges_of_unlike_sites_e": {"I1": -0.6, "I2": -0.67}, "mean_basin_volumes_Å3": {"Tl": 33.8, "Ca": 14.9, "In": 32.2, "I": 50.8}}, "ground_state": {"method": "r²SCAN+rVV10", "program": "our DFT code", "energy_above_hull_meV_per_atom": 49, "magnetic_order": "none"}, "notes_on_the_results": {"notes": ["The basins leave out 5% of the cell, where the density is under 0.001 electrons per bohr³."]}, "run_times": {"this_property": ["Our DFT code, r²SCAN+rVV10 single point with Bader charges (15 atoms, 4×4×4 k-mesh): 76 s on 4 vCPUs (Intel Xeon)."]}}